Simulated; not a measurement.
{"formula": "Ni3S2", "space_group": "Cmcm", "property": "band gap", "method": {"name": "HSE06, without phonons or spin–orbit coupling", "program": "dft", "known_error": "In our tests HSE06 left no gap in two magnets that are measured to have one of about 1 eV or more."}, "notes": ["The calculation keeps the crystal's symmetry, so it could miss a gap that needs orbitals or charges to order, or atoms to pair."], "caution": "Some of these results are doubtful; see the notes after them.", "structure": {"cell": {"a": 3.219, "b": 11.11, "c": 6.795}, "sites": [["Ni", "4c", 0, 0.4643, 0.25], ["Ni", "8f", 0, 0.3337, 0.5684], ["S", "4a", 0, 0, 0], ["S", "4c", 0, 0.2593, 0.25]], "relaxed_in": "r²SCAN", "starting_structure": "a calculated one from the Open Quantum Materials Database"}, "values": {"band_gap_eV": 0.0, "sizes_of_the_largest_moments_within_atomic_spheres_μB": {"Ni": 1.12}}, "measured": ["Measured on Ni3S2 (R32): band gap 0 eV (a metal, no gap)."], "ground_state": {"method": "r²SCAN", "program": "dft", "energy_above_hull_meV_per_atom": 137, "band_gap_eV": 0.0, "magnetic_order": "antiferromagnetic"}, "notes_on_the_results": {"notes": ["The moments change markedly in HSE06: one on Ni is 0.95 μB, against 0.11 μB in r²SCAN.", "HSE06's run for the gap ends with other moments than the ground state's: the moment on one Ni goes from 0.11 to 0.95 μB.", "The remaining notes are on the crystal's structure and ground state.", "The crystal lies 137 meV per atom above another structure of this formula, a measured one (COD 9000564) in space group R32.", "Only some starts reach its moments, and DFT often gives such a metal moments that the real one lacks, so this one's may not be real."]}, "run_times": {"this_property": ["HSE06 single point with band energies, 2 runs (20 atoms, 72 k-points, bands at 12 k-points, spin-polarised): 23 to 49 min each on 16 vCPUs (AMD EPYC).", "PBEsol+U single point, 2 runs (20 atoms, 12 k-points, spin-polarised): 9 to 10 s each on 4 vCPUs (AMD EPYC).", "PBEsol+U search for the lowest filling of the orbitals (20 atoms, 12 k-points, spin-polarised, light settings): 1.9 min on 4 vCPUs (AMD EPYC).", "Together these used 19 vCPU-hours."]}}